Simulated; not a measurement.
{"formula": "RbNiPaTe4", "space_group": "P2_1/m", "property": "magnetic ground state among collinear orders", "method": {"name": "r²SCAN+rVV10", "program": "dft", "known_error": "On metals of V to Ni other than oxides and halides in our tests, it told rightly whether a magnet has a net moment or is an antiferromagnet in 82 of 96, made strong magnets' net moments 14% too large on average, and gave moments to 13 of 22 that have no magnetic order. Its competing phases and elements may have used any of our builds. Put on one zero, their energies agreed within 0.13 meV per atom in nine of ten, but about one magnetic run in fifty ended in another state."}, "notes": ["The moments are spins alone, and a site's is that within a sphere whose radius is about 0.4 of its atom's shortest bond.", "The values with spin–orbit coupling rest on a further run, with no atom moved and the spins started along c. All the others leave it out.", "Moments that are too large can reverse the polarisation's sign, as they do in iron.", "Few compounds of Pa have been made, so a missing competing phase is likelier than usual.", "In our tests, without rVV10, r²SCAN made most magnetic metals' net moments too large, a few by over half. A weak moment can be several times too large, and even a large one may not be real.", "DFT can miss strong correlation in the 5f bands of protactinium, so the real states at the Fermi level may be quite different."], "caution": "Some of these results are doubtful; see the notes after them.", "values": {"magnetic_order": "ferromagnetic", "kind_of_order_is_decided_in_this_method": false, "net_moment_μB_per_formula_unit": 0.15, "magnetisation_T": 0.008, "site_moments_μB": {"Ni": 0.15, "Pa": -0.04}, "spin_polarisation_at_fermi_level_percent": -31, "with_spin_orbit": {"net_spin_moment_μB_per_formula_unit": 0.13}, "without_it_on_the_same_k_points": {"net_spin_moment_μB_per_formula_unit": 0.12}, "list_of_orders": [{"order": "parallel spins", "energy_meV_per_magnetic_atom": 0}, {"order": "spins opposed in all of the Ni–Ni pairs at 6.56 Å and none at 7.52 Å", "energy_meV_per_magnetic_atom": 0.0}, {"order": "no moments", "energy_meV_per_magnetic_atom": 1.4}, {"order": "spins opposed in none of the Ni–Ni pairs at 6.56 Å and all at 7.52 Å (0.3 μB on Ni)", "energy_meV_per_magnetic_atom": 1.5}]}, "structure": {"cell": {"a": 7.247, "b": 6.273, "c": 10.001, "beta": 107.78}, "sites": [["Rb", "2e", 0.2153, 0.25, 0.0465], ["Ni", "2e", 0.7243, 0.25, 0.6551], ["Pa", "2e", 0.2783, 0.25, 0.5616], ["Te", "2e", 0.5658, 0.25, 0.8451], ["Te", "2e", 0.5716, 0.25, 0.3989], ["Te", "4f", 0.0067, 0.4996, 0.701]], "relaxed_in": "r²SCAN+rVV10", "starting_structure": "a calculated one from the Alexandria database"}, "ground_state": {"method": "r²SCAN+rVV10", "program": "dft", "energy_above_hull_meV_per_atom": 59}, "notes_on_the_results": {"notes": ["By their coarse meshes of k-points, the list's energies can be several meV off.", "The polarisation is averaged over about 0.1 eV, and is negative since it favours the minority spin.", "The magnetic order is undecided, since the lowest states are too close to rank with confidence. The values are for one of them. DFT often gives a metal weak moments that the real one lacks, so this one's may not be real.", "No state is clearly lower than this one, of those found from 11 collinear starts. The list's distances and energies, per Ni, are from rougher runs with fewer k-points, on the structure relaxed from parallel spins. With the full k-points, and relaxed only where that promised a gain, the best other state lies 0.1 meV per Ni lower. That is so slight that parallel spins are shown by convention. The list leaves out further states, from +2.6 up. One rougher run, whose opposed spins are slight within the atomic spheres, ended 1.2 meV per Ni above parallel spins, and isn't counted among the other states."]}}